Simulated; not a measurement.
{"formula": "PaIrAl5", "space_group": "P4/mmm", "property": "optical response and colour of a metal", "method": {"name": "r²SCAN", "program": "dft", "known_error": "In our tests on 21 metals, its reflectance near 633 nm missed the measured one by 4 percentage points in the median, but by 19 to 28 in copper, TiN and AuAl₂, and in an earlier test by 38 in VN."}, "notes": ["The spectrum is that of independent particles, without local fields or spin–orbit coupling. The free electrons' damping isn't calculated, but taken as 0.1 eV. The transitions between bands are smeared by 0.1 eV, and their lifetimes, which would smooth peaks and dips, are left out.", "A reflectance is a flat surface's at normal incidence, and the colour is that of its mirror reflection in daylight. They and ε are means over polarisations. The film is free-standing and has that mean ε, and the sunlight is AM1.5G. The sphere is far smaller than the wavelength, and a value for a range is a mean over photon energy.", "Correlation, which makes the electrons of a narrow f band heavier, is left out, so the real plasma energies are probably lower. r²SCAN misplaces the f levels of Pa, so the transitions from or to them are unreliable.", "The lowest plasmon is taken as the first energy at which ε₁ rises through zero with an ε₂ under 2, or under 5 if that zero is sharp. The strongest peak of energy loss can lie far higher. Over 8 eV ε₁ often grazes zero, so the plasmon can be many eV wide, and another zero could have counted. Its energy hasn't been tested against measurement.", "The remaining notes are on the crystal's structure and ground state.", "Few compounds of Pa have been made, so a missing competing phase is likelier than usual.", "DFT can miss strong correlation in the 5f bands of protactinium, so the real states at the Fermi level may be quite different."], "values": {"unscreened_plasma_energy_of_free_electrons_eV": 3.95, "least_unscreened_plasma_energy_over_polarisations_eV": 2.06, "polarisation_of_plasmon_and_onset": "across c", "lowest_plasmon_eV": 16.55, "interband_onset_eV": null, "reflectance_percent": {"450 nm": 53, "550 nm": 53, "633 nm": 58, "650 nm": 57}, "permittivity_at_633_nm": {"ε1": -1.5, "ε2": 24}, "interband_ε2": {"0.5 eV": 31, "0.75 eV": 23, "1 eV": 20, "1.25 eV": 27, "1.5 eV": 25, "2 eV": 22, "3 eV": 11, "5 eV": 11}, "plasmonic_quality_−ε1/ε2_at_633_nm": 0.06, "colour_CIELAB": {"L*": 79, "a*": 3, "b*": 2, "C*": 3}, "sunlight_absorbed_by_an_opaque_piece_percent": 45, "daylight_through_a_10_nm_film_percent": 25, "width_of_hyperbolic_range_eV": 0.0, "absorption_of_a_small_sphere_in_water_um2_per_um3": {"400 to 700 nm": 17, "700 to 1350 nm": 5.0}, "mean_interband_ε2_from_800_to_2500_nm": 24}, "structure": {"cell": {"a": 4.301, "c": 6.914}, "sites": [["Pa", "1a", 0, 0, 0], ["Ir", "1b", 0, 0, 0.5], ["Al", "1c", 0.5, 0.5, 0], ["Al", "4i", 0, 0.5, 0.3054]], "relaxed_in": "r²SCAN", "starting_structure": "a calculated one from the Alexandria database"}, "ground_state": {"method": "r²SCAN", "program": "dft", "energy_above_hull_meV_per_atom": 0, "magnetic_order": "none"}, "notes_on_the_results": {"notes": ["The free electrons' plasma energy is 3.95 eV (4.6 across c and 2.1 along c). The plasmon is given for light polarised across c, where the crystal conducts best. That polarisation's ε₁ first rises through zero at 1.00 eV, but with an ε₂ of 19 that is too damped to count as a plasmon. The lowest zero that is sharp, or has little loss, is the plasmon at 16.55 eV.", "Up to 8 eV, the mean ε₂ of the transitions between bands has local peaks of 27 at 1.3 eV and 12 at 5.3 eV. For light polarised across c, the ε₂ of the transitions between bands is already over 1 at 0.3 eV, the lowest energy that is looked at, so no onset is given. A clear window, in which it stays under 1 just above the plasmon, is looked for only where the plasmon lies under 5 eV.", "At 633 nm, by axis, ε is −6.0 + 26i across c and 7.4 + 20i along c. Depending on the polarisation, it reflects 62% across c and 49% along c, a contrast of 13 points.", "Between 0.5 and 5 eV, a small sphere of it in water absorbs with its most prominent peak at 3.32 eV, where its cross-section for each volume is 34 μm² per μm³ and ε is 0.27 + 7.3i for the polarisation that absorbs most. By 5 eV that cross-section has risen further, to 43. The sphere's plasmon needs ε₁ near −3.5 and a small ε₂.", "From 1.79 eV to 3.16 eV, ε₁ is negative for one polarisation and positive for another, and that is the widest of several such stretches. But to count as hyperbolic it has to be larger in size than ε₂ in both, and no such range is 0.05 eV wide. Within that stretch it comes nearest at 2.12 eV, where ε is −7.4 + 18i across c and 7.3 + 18i along c."]}, "run_times": {"this_property": ["r²SCAN single point with independent-particle optics (7 atoms, 490 k-points, 245-point k-mesh for the optics, 78 bands, k·p interpolation between the k-points): 48 s on 4 vCPUs (Intel Xeon)."]}}